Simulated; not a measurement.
{"formula": "Tl2HgSnCl4", "space_group": "C2/m", "property": "Mössbauer parameters", "of": {"nucleus": "119Sn"}, "method": {"name": "r²SCAN+rVV10", "program": "dft", "known_error": "In our tests its isomer shifts missed 27 measured ones by 0.12 mm/s on average, and its splittings were typically a quarter off, and too large for tin(II)."}, "notes": ["The parameters are for atoms at rest. Velocities are for the γ ray of 23.87 keV. The splitting has the sign of eQVzz, for the excited level's tabulated quadrupole moment Q of −132 mb (Stone, IAEA, INDC(NDS)-0833, 2021).", "The isomer shift is against CaSnO₃ or SnO₂, from the density at the nucleus by a straight line that is fitted to the measured shifts of 27 sites. How well it ranks similar crystals hasn't been tested.", "Spin–orbit coupling is left out, which can move the gradients at and beside Tl, Hg and Sn. In our tests it moved some heavy elements' by next to nothing, and Bi's in Bi₂Se₃ by over half.", "Where the asymmetry is near 1, the signs and Vzz's axis say little.", "The remaining notes are on the crystal's structure and ground state.", "Without spin–orbit coupling, the gap in r²SCAN+rVV10 of a halide of Tl or Pb is typically about 10% too narrow.", "With spin–orbit coupling a gap in r²SCAN+rVV10 is usually too narrow, so it needn't be nearer the real one than the gap without."], "values": {"sites": {"Sn": {"isomer_shift_mm_per_s": 4.35, "quadrupole_splitting_mm_per_s": -0.35, "Vzz_1e21_V_per_m2": 3.73, "asymmetry": 0.89, "Vzz_axis": "at 87° to its shortest bond (to Cl)"}}}, "structure": {"cell": {"a": 12.806, "b": 4.343, "c": 8.909, "beta": 110.51}, "sites": [["Tl", "4i", 0.3072, 0, 0.7966], ["Hg", "2a", 0, 0, 0], ["Sn", "2d", 0, 0.5, 0.5], ["Cl", "4i", 0.1252, 0, 0.4369], ["Cl", "4i", 0.3544, 0, 0.18]], "relaxed_in": "r²SCAN+rVV10", "starting_structure": "a calculated one from the Alexandria database"}, "ground_state": {"method": "r²SCAN+rVV10", "program": "dft", "energy_above_hull_meV_per_atom": 57, "magnetic_order": "none"}, "notes_on_the_results": {"notes": ["By Löwdin's projections, Sn's valence shell holds 1.94 s and 1.30 p electrons, of which the p orbital along the axis of Vzz holds 0.40 electrons, and the two across it 0.45 each on average. These counts move charge from anions to cations, so they compare only between sites with like neighbours, and to about 0.03 electron. In our tests an imbalance of under 0.2 electron followed the gradient poorly. In a few test crystals an s electron was worth about +3.6 mm/s of shift, and a p electron −0.4."]}, "run_times": {"this_property": ["r²SCAN+rVV10 single point with electric field gradients (8 atoms, 200 k-points): 27 s on 4 vCPUs (Intel Xeon).", "r²SCAN+rVV10 single point (8 atoms, 200 k-points): 36 s on 4 vCPUs (Intel Xeon).", "Together these used 4.2 vCPU-minutes."]}}